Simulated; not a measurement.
{"formula": "Ni2ZrSnO6", "space_group": "R3", "property": "magnetic ground state among collinear orders", "method": {"name": "r²SCAN+U (U = 2.4 eV on Ni)", "program": "dft", "known_error": "On oxides and halides with a U in our tests, it told rightly whether a magnet has a net moment or is an antiferromagnet in 158 of 184, missed measured ordered moments by 0.3 μB on average, and gave an order to 10 of 11 that really have none. Its competing phases and elements may have used any of our builds. Put on one zero, their energies agreed within 0.13 meV per atom in nine of ten, but about one magnetic run in fifty ended in another state."}, "notes": ["The moments are spins alone, and a site's is that within a sphere whose radius is about 0.4 of its atom's shortest bond.", "A label such as Ni1 counts that element's sites, in the structure's order.", "The values with spin–orbit coupling rest on a further run, with no atom moved and the spins started along c. All the others leave it out.", "In our tests on oxides of divalent Mn or Ni, the gap in r²SCAN with a U was mostly too narrow, by up to 1.8 eV."], "caution": "Some of these results are doubtful; see the notes after them.", "values": {"magnetic_order": "ferrimagnetic", "kind_of_order_is_decided_in_this_method": true, "net_moment_μB_per_formula_unit": 0.0, "site_moments_μB": {"Ni1": 1.68, "Ni2": -1.68}, "with_spin_orbit": {"sizes_of_spin_moments_μB": {"Ni": 1.68}}, "without_it_on_the_same_k_points": {"sizes_of_spin_moments_μB": {"Ni": 1.68}}, "list_of_orders": [{"order": "the ground state's order (spins opposed in all of the Ni1–Ni2 pairs at 3.80 Å and all at 3.87 Å)", "energy_meV_per_magnetic_atom": -15.9}, {"order": "spins opposed in 2/3 of the Ni1–Ni2 pairs at 3.80 Å and 2/3 at 3.87 Å", "energy_meV_per_magnetic_atom": -10.7}, {"order": "spins opposed in none of the Ni1–Ni2 pairs at 3.80 Å and all at 3.87 Å", "energy_meV_per_magnetic_atom": -9.2}, {"order": "spins opposed in 1/3 of the Ni1–Ni2 pairs at 3.80 Å and 2/3 at 3.87 Å", "energy_meV_per_magnetic_atom": -8.2}, {"order": "parallel spins", "energy_meV_per_magnetic_atom": 0}]}, "structure": {"cell": {"a": 5.228, "c": 14.203}, "sites": [["Ni", "3a", 0, 0, 0], ["Ni", "3a", 0, 0, 0.4963], ["Zr", "3a", 0, 0, 0.2043], ["Sn", "3a", 0, 0, 0.7007], ["O", "9b", 0.0014, 0.6995, 0.6005], ["O", "9b", 0.0303, 0.3604, 0.7653]], "relaxed_in": "r²SCAN+U (U = 2.4 eV on Ni)", "starting_structure": "a calculated one from the Alexandria database"}, "ground_state": {"method": "r²SCAN+U", "program": "dft", "energy_above_hull_meV_per_atom": 51}, "notes_on_the_results": {"notes": ["By their coarse meshes of k-points, the list's energies can be several meV off.", "Its opposed Ni moments are equal, as in an antiferromagnet, and it counts as ferrimagnetic only because no symmetry relates their sites. Spins are opposed in all of the Ni1–Ni2 pairs at 3.80 Å and in all at 3.87 Å.", "This is the lowest state found from nine collinear starts. The list's distances and energies, per Ni, are from rougher runs with fewer k-points, on the structure relaxed from parallel spins. With the two compared states relaxed and with the full k-points, this state lies 16.9 meV per Ni below parallel spins. The list leaves out further states, from −8.0 up."]}}